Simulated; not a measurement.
{"formula": "UNi2Al3", "space_group": "P6/mmm", "property": "plasma frequency and Fermi velocity", "method": {"name": "r²SCAN", "program": "The DFT code and BoltzTraP2 26.3.1", "known_error": "In our tests on 28 metals, its plasma frequencies missed the measured ones by 13% in the median and were mostly too high, most of all in the magnets Fe and FeSn, at 1.7 and 2.6 times the measured."}, "notes": ["BoltzTraP2 interpolated the bands from 1352 irreducible k-points. The sums over the Fermi surface are at 300 K, without spin–orbit coupling, averaged over magnetic domains. The plasma frequency is Drude's, unscreened. All electrons are taken to have one mean free path λ, which isn't calculated. Correlations that make electrons heavier are left out.", "In reality an actinide's 5f bands are much changed by spin–orbit coupling and by correlation, which are left out, so these figures are only a rough guide wherever those bands reach the Fermi level.", "These are the figures of the magnetic order that is given, and can change much with that order.", "The remaining notes are on the crystal's structure and ground state.", "A partly filled 5f shell has several states in r²SCAN, and a calculation can end in one that is up to 0.1 eV per atom above the lowest, with another gap and another ranking of the magnetic orders. In our tests, r²SCAN's volumes for metals with moments on uranium ran from 4% too small to 7% too large.", "DFT can miss strong correlation in the 5f bands of uranium, so the real states at the Fermi level may be quite different.", "r²SCAN can give a metal moments that are too large, or that the real one lacks, and can choose the wrong order."], "caution": "The crystal's structure or ground state is in some doubt; see the notes after the results.", "structure": {"cell": {"a": 5.192, "c": 4.024}, "sites": [["U", "1a", 0, 0, 0], ["Ni", "2c", "1/3", "2/3", 0], ["Al", "3g", 0.5, 0, 0.5]], "relaxed_in": "r²SCAN", "starting_structure": "a measured one from the Crystallography Open Database"}, "values": {"plasma_frequency_eV": 2.97, "rms_fermi_velocity_1e5_m_per_s": 3.42, "resistivity_times_mean_free_path_1e-16_ohm_m2": 21.5, "lowest_plasma_frequency_eV": 2.35, "highest_plasma_frequency_eV": 3.93, "resistivity_times_mean_free_path_along_best_axis_1e-16_ohm_m2": 13.2, "resistivity_times_mean_free_path_along_worst_axis_1e-16_ohm_m2": 31.2}, "ground_state": {"method": "r²SCAN", "program": "dft", "energy_above_hull_meV_per_atom": 4, "magnetic_order": "antiferromagnetic"}, "notes_on_the_results": {"notes": ["The plasma frequency is 2.35 eV in the ab plane and 3.93 along c, with a root mean square of 2.97. On their own k-mesh, these sums have 0.45 states per eV and atom at the Fermi level.", "The resistivity times λ is 31.2 × 10⁻¹⁶ Ω m² in the ab plane and 13.2 along c, with a harmonic mean of 21.5.", "The remaining notes are on the crystal's structure and ground state.", "The ground state's moments on uranium are the spins alone, without the orbital moments that spin–orbit coupling brings. The real moments on uranium, and their order, may be quite different, and in many such metals they vanish.", "In its magnetic order, a distortion strains the crystal by up to 0.2%, which is averaged out in the structure that is given."]}, "run_times": {"this_property": ["r²SCAN single point with band energies, 9 runs (12 atoms, 600 k-points, spin-polarised): from 48 s (bands at 89 k-points) to 68 s (bands at 531 k-points) on 16 vCPUs (AMD EPYC), summing to 8.9 min.", "BoltzTraP2, band interpolation and Boltzmann transport, 4 runs (12 atoms): from 6 s (14 bands, 89 irreducible k-points) to 15 s (18 bands, 1,352 irreducible k-points) on 4 vCPUs (AMD EPYC), summing to 34 s.", "Together these used 2.4 vCPU-hours."]}}